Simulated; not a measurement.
{"property": "capture of carriers at a defect's level", "host": "rutile SnO₂", "formula": "SnO2", "space_group": "P4_2/mnm", "defect": "Co on a site of Sn", "symbol": "Co_Sn", "level": "(+1/0)", "method": "Every value is calculated by DFT, and not measured, in our plane-wave PAW DFT code. Each is under its method's name: the screened hybrid HSE06; DD-r²SCAN, which is r²SCAN with a share of 1/ε∞ = 0.243 of unscreened exact exchange; the middle-range hybrid HISS; or plain r²SCAN, whose gap is too narrow. The cell has 120 sites, on r²SCAN's lattice, with one mean-value k-point and smooth cutoffs centred on 510 eV (HSE06 and HISS) and 540 eV (DD-r²SCAN and r²SCAN). Each charge's start came from a search of many sites, shapes and spins in r²SCAN and HSE06. HSE06 relaxed those starts. To find two states that a downhill path joins, one charge's structure is then given the other charge and relaxed. Each method relaxed both states at those spins, and followed each along the line through the minima, with closed shells kept unpolarised. Lower electronic states were searched for at both minima's structures, and not at the other points. The points take a looser SCF tolerance than the default, which moved a test's energy by under 0.2 meV. Where the carrier leaves its orbital on the defect, the difference of the two curves is extended as a straight line. Levels have Kumagai and Oba's correction (Phys. Rev. B 89, 195205), and count from that method's own band edges. The ions beyond the cell are added, as a second vibration that a point charge displaces, to the relaxation energies, Huang–Rhys factors, light, barriers and cross-sections. Cross-sections follow Alkauskas, Yan and Van de Walle (Phys. Rev. B 90, 075202), on each method's anharmonic curves. All take HSE06's electron–phonon coupling with the bands within 26 meV of the edge, uncorrected for the cell's charge, and a point charge's Sommerfeld factor at HSE06's harmonic mean mass. That analysis is by our own code. There is no spin–orbit coupling, dispersion term, vibrational entropy or narrowing of the gap by vibrations.", "lab_check": {"result": "This kind missed most of the marks that were set before it was compared with measurements. Only its levels passed. The figures are HSE06's, mostly for Si, Ge and GaN, and no gate oxide or silicon nitride was checked.", "levels": "Passed in HSE06 and DD-r²SCAN, and missed in the other two. 55 of 57 were found, and missed by 0.13 eV on average (10% of the gap), and by up to 0.67. DD-r²SCAN's missed by 0.13, HISS's by 0.18 and r²SCAN's by 0.28. Differences within a host missed by 0.14 eV, which is 90% of their mean size, though those over 0.2 eV had the right sign in 93% of pairs. The only three in oxides (Ga₂O₃ and ZnO) were all about 0.4 eV too shallow (34 to 71% of their depth). HSE06's gaps of GaN and AlN are 8% too narrow, and the other hybrids' 5 to 16% too wide. Oxides' gaps may be further off.", "relaxation_energies": "Missed. 20 were too large by 0.17 eV on average (53% of the measured mean), as an offset and not a factor, and the other hybrids' were larger still. In GaN about 0.07 eV of that comes from how the measured ones are defined. Changes within a host were good to 28%, and those over 0.1 eV had the right sign in 96% of pairs. Ten phonon energies were 37% too low, largely as they leave out the ions beyond the cell.", "light": "Missed. All 16 energies were too low, by 0.45 eV on average (17%; DD-r²SCAN's missed by 12% and HISS's by 11%) and by up to 1.3 in ZnO, though changes over 0.2 eV within a host all had the right sign. Ten widths in GaN were within 11% on average, but their order was unreliable.", "cross_sections": "Missed badly. 30 of 44 got a value. The 16 that release under three times their relaxation energy were off by a median factor of 10, and by up to 10⁵. The other 14 were off by a median factor of about 6,000, and by up to 10¹⁰ or more, nearly all too low, as were all 7 at attractive centres.", "barriers": "Missed. The cross-sections' own had a value for only 11, which missed by 0.02 eV on average, or as much as their size. Of the 16 classical barriers on the curves, 8 were under 0.1 eV, and the rest were 0.12 to 2.3 eV. So a high barrier or a small cross-section here doesn't show that the real capture is slow."}, "known_error": "A random sample, of 69 levels of 25 defects, was repeated in HSE06 in a cell about twice as large, at one k-point. In gaps over 2 eV the levels moved by 0.3% of the gap on average, the relaxation energies by 1.5% of their mean and the barriers by 5% of theirs. In narrower gaps those were 1.3%, 7% and 27%, the last mostly in a few cases. Cross-sections typically moved under twofold, but at worst by over 10⁵ (in Ge). By the later, fuller set of those repeats, about one in nine distances between the minima, and one in seven Huang–Rhys factors, moved by 10% or more. Searching 26 crossings in all coordinates changed their barriers by about 20% of their mean, and lowered 5 by over 0.1 eV. In a small cell, VASP's HSE06 repeated 172 sums of the two relaxation energies to 0.3% of their mean in the wider gaps, and to 0.5% in the narrower. In one more it ended in another electronic state, and was 55% higher. A barrier that rests on an extended curve is rough. Searching 47 defects again, with three times the random moves, found a state that was over 0.1 eV lower at 5 of their 154 stable charges (3%), all in oxides.", "definitions": "Q is the mass-weighted distance along the straight line from the higher charge's minimum (x = 0) to the lower's (x = 1). A charge's relaxation energy is its energy at the other's structure above its own minimum. Its phonon energy is from the cell's curvature along Q about that minimum, and its Huang–Rhys factor counts the phonons in its relaxation. A barrier on the curves is the least classical energy at which the two states meet, with the carrier at its band's edge. Tunnelling or a crossing off the line can make a real activation energy far lower, and a repulsive centre's field adds to it. Marcus's is (released − λ)²/4λ, for the mean relaxation energy λ, where the two are within twofold. A capture is inverted if it releases more than the final charge's relaxation energy. Light's energies are vertical ones, between the level and that band's edge. They're given where they lie in the gap and both charges keep the carrier on the defect, and don't show that it glows. A width is at half height, for a Gaussian. It takes one vibration along the line for all those in the cell, and so is narrower than they would give wherever soft and stiff ones both take part. A cross-section is for direct capture by many phonons alone, into one final structure, and is the coefficient over √(3kT/m), with the density-of-states mass. It leaves out capture through excited or hydrogen-like states, other vibrations, Auger capture and light, so a real one can be far larger. The carrier is taken to be in its band, though many oxides trap holes by themselves. A host's atom between the sites, with an empty site beside it, has sometimes just swung aside by about 1 Å, with its bonds whole. A small v is a vacancy.", "notes_with_values_in_HSE06_unless_they_name_another_method": ["Some of these results are doubtful; see the notes after them."], "band_gap_eV": {"HSE06": 2.86, "DD-r²SCAN": 3.99, "HISS": 4.05, "r²SCAN": 1.78}, "level_above_valence_band_eV": {"HSE06": 0.14, "DD-r²SCAN": 1.0, "HISS": 0.86, "r²SCAN": -0.06}, "distance_between_the_minima_u½Å": {"HSE06": 1.34, "DD-r²SCAN": 4.01, "HISS": 4.19, "r²SCAN": 1.27}, "longest_move_of_an_atom_Å": {"HSE06": 0.04, "DD-r²SCAN": 0.23, "HISS": 0.24, "r²SCAN": 0.05}, "part_of_each_relaxation_energy_from_ions_beyond_the_cell_eV": 0.28, "states": [{"charge": 1, "net_spin_μB": 2, "structure_in_HSE06": "One Co lies on a 6-fold site of Sn, with 6 O at 1.89 to 1.90 Å.", "relaxation_is_a_rough_one_from_an_extended_curve_in": "r²SCAN", "relaxation_energy_eV": {"HSE06": 0.54, "DD-r²SCAN": 1.01, "HISS": 1.16, "r²SCAN": 0.51}, "phonon_energy_meV": {"HSE06": 35, "DD-r²SCAN": 23, "HISS": 23, "r²SCAN": 34}, "Huang_Rhys_factor": {"HSE06": 11.0, "DD-r²SCAN": 36.0, "HISS": 42.0, "r²SCAN": 10.0}}, {"charge": 0, "net_spin_μB": 1, "structure_in_HSE06": "One Co lies on a 6-fold site of Sn, with 6 O at 1.91 to 1.93 Å.", "relaxation_energy_eV": {"HSE06": 0.57, "DD-r²SCAN": 1.1, "HISS": 1.04, "r²SCAN": 0.54}, "phonon_energy_meV": {"HSE06": 37, "DD-r²SCAN": 27, "HISS": 27, "r²SCAN": 37}, "Huang_Rhys_factor": {"HSE06": 11.0, "DD-r²SCAN": 34.0, "HISS": 31.0, "r²SCAN": 11.0}}], "electron_capture": {"reaction": "Co_Sn(+1) + e⁻ → Co_Sn(0)", "centre": "attractive", "energy_released_eV": {"HSE06": 2.72, "DD-r²SCAN": 2.99, "HISS": 3.19, "r²SCAN": 1.84}, "barrier_on_the_curves_eV": {"DD-r²SCAN": "not found, as the level stops moving", "HISS": "not found, as the level stops moving"}, "Marcus's_barrier_eV": {"HSE06": 2.12, "DD-r²SCAN": 0.88, "HISS": 0.99, "r²SCAN": 0.81}, "emitted_light_eV": {"HSE06": 2.15, "DD-r²SCAN": 1.89, "HISS": 2.15, "r²SCAN": 1.3}, "its_width_at_0_K_eV": {"HSE06": 0.43, "r²SCAN": 0.42}, "doubts_on_the_cross_section": "In HSE06 the capture releases over three times its relaxation energy, where one vibration gives far too little, and other routes usually take over. The coupling along the line is very weak, as it is where symmetry forbids it, so other vibrations, or a band just past the edge, may carry the capture. An attractive centre often captures much faster through its hydrogen-like states.", "direct_multiphonon_cross_section_at_300_K_cm²": {"HSE06": "under 1e-24", "r²SCAN": "under 1e-24"}, "in_HSE06": {"coupling_eV_per_u½Å": 0.0, "coupling_taken_at": "Co_Sn(+1)", "Sommerfeld_factor_at_300_K": 7.0}}, "hole_capture": {"reaction": "Co_Sn(0) + h⁺ → Co_Sn(+1)", "centre": "neutral", "energy_released_eV": {"HSE06": 0.14, "DD-r²SCAN": 1.0, "HISS": 0.86, "r²SCAN": -0.06}, "barrier_rests_on_an_extended_curve_in": "DD-r²SCAN", "barrier_on_the_curves_eV": {"HSE06": 0.08, "DD-r²SCAN": 0.02, "HISS": 0.06}, "Marcus's_barrier_eV": {"HSE06": 0.08, "DD-r²SCAN": 0.0, "HISS": 0.01, "r²SCAN": 0.16}, "absorbed_light_that_frees_the_carrier_eV": {"HSE06": 0.71, "DD-r²SCAN": 2.1, "HISS": 1.9, "r²SCAN": 0.48}, "doubts_on_the_cross_section": "The coupling along the line is very weak, as it is where symmetry forbids it, so other vibrations, or a band just past the edge, may carry the capture.", "direct_multiphonon_cross_section_at_300_K_cm²": {"HSE06": 1e-19, "DD-r²SCAN": 5.1e-18, "HISS": 4.2e-18, "r²SCAN": 1.9e-21}, "its_range_among_the_hybrids_in_decades": 1.7, "in_HSE06": {"coupling_eV_per_u½Å": 0.0006, "coupling_taken_at": "Co_Sn(+1)", "Sommerfeld_factor_at_300_K": 1.0, "coefficient_at_300_K_cm³_per_s": 1e-12, "cross_section_cm²": {"150 K": 8.4e-20, "450 K": 1.3e-19}, "its_activation_energy_near_300_K_eV": 0.01}}, "agreement_between_methods": {"the_level_lies": {"in the gap's lower half": "HSE06, DD-r²SCAN and HISS", "outside the gap": "r²SCAN"}, "the_lower_barrier_on_the_curves_is": {"the hole's": "HSE06 and r²SCAN"}, "the_electron's_capture_is": {"inverted": "HSE06, DD-r²SCAN, HISS and r²SCAN"}, "the_hole's_capture_is": {"not inverted": "HSE06, DD-r²SCAN, HISS and r²SCAN"}, "range_of_λ_among_the_hybrids_as_percent_of_its_mean": 60}, "atoms_in_HSE06": {"orbital_that_takes_the_carrier": "By Löwdin's projections at x = 0.5 and one k-point, which can make like atoms differ, it has 71% on Co1 (mostly d), 5% on O1 (mostly p), 5% on O2 (mostly p), 5% on O3 (mostly p) and 5% on O4 (mostly p), and 0% on the half of the atoms that is furthest from the defect.", "bonds_and_near_distances_that_change_most_Å_from_+1_to_0": ["Sn4–O1 2.147 → 2.093", "Sn2–O2 2.147 → 2.093", "Sn3–O3 2.147 → 2.093", "Sn1–O4 2.147 → 2.093", "O1–Co1 1.888 → 1.926", "O2–Co1 1.888 → 1.926"], "columns": "atom | place at x = 0, in Å from the defect's middle | move to x = 1, in Å | moments at x = 0 and 1, in μB | Bader charges likewise", "nearest_atoms": ["Co1 | 0.00 0.00 0.00 | 0.00 0.00 0.00 | 1.92 1.11 | 1.87 1.78", "O1 | 0.86 -0.86 1.44 | 0.01 -0.01 0.04 | 0.02 -0.03 | -1.10 -1.18", "O2 | -0.86 0.86 -1.44 | -0.01 0.01 -0.04 | 0.02 -0.03 | -1.10 -1.18", "O3 | 0.86 -0.86 -1.44 | 0.01 -0.01 -0.04 | 0.02 -0.03 | -1.10 -1.18", "O4 | -0.86 0.86 1.44 | -0.01 0.01 0.04 | 0.02 -0.03 | -1.10 -1.18", "O5 | -1.34 -1.35 0.00 | -0.01 -0.01 0.00 | 0.01 0.01 | -1.10 -1.17", "O6 | 1.34 1.35 0.00 | 0.01 0.01 0.00 | 0.01 0.01 | -1.10 -1.17", "Sn1 | -2.38 2.38 1.58 | 0.03 -0.03 0.00 | 0.00 0.00 | 2.62 2.62", "Sn2 | -2.38 2.38 -1.58 | 0.03 -0.03 0.00 | 0.00 0.00 | 2.62 2.62", "Sn3 | 2.38 -2.38 -1.58 | -0.03 0.03 0.00 | 0.00 0.00 | 2.62 2.62", "Sn4 | 2.38 -2.38 1.58 | -0.03 0.03 0.00 | 0.00 0.00 | 2.62 2.62"]}, "curves_in_HSE06": {"columns": "x | Q in u½Å | the cell's energy in eV above its own minimum, of Co_Sn(+1) | of Co_Sn(0). Brackets mark a point that the curve leaves out, as one charge's electrons are changing their state there or before it, and a dash one that wasn't obtained.", "points": ["-3.21 | -4.28 | 2.598 | 4.898", "-2.34 | -3.13 | 1.398 | 3.142", "-1.53 | -2.04 | 0.598 | 1.824", "-0.74 | -0.98 | 0.139 | 0.872", "0.00 | 0.00 | 0.000 | 0.293", "0.25 | 0.33 | 0.016 | 0.166", "0.50 | 0.67 | 0.064 | 0.074", "0.75 | 1.00 | 0.144 | 0.019", "1.00 | 1.34 | 0.256 | 0.000", "1.69 | 2.25 | 0.720 | 0.143", "2.41 | 3.21 | (1.148) | 0.605", "3.13 | 4.18 | (1.774) | 1.403", "3.89 | 5.19 | (2.429) | 2.594"]}, "host_crystal": {"primitive_cell_Å": ["0.0000 0.0000 3.2007", "4.7596 0.0000 0.0000", "0.0000 4.7596 0.0000"], "supercell_matrix": [[-2, 2, -1], [2, -1, -2], [-2, -2, 1]], "nearest_image_Å": 12.4, "means_over_directions_in_r²SCAN": {"optical_permittivity": 4.12, "static_permittivity": 11.2, "mean_longitudinal_optical_phonon_meV": 79}, "masses_of_one_band_and_valley_in_HSE06": {"electron": {"density_of_states": 0.23, "harmonic_mean": 0.23}, "hole": {"density_of_states": 1.4, "harmonic_mean": 1.4}}}, "notes_on_the_results": {"notes_with_values_in_HSE06_unless_they_name_another_method": ["This Co_Sn(+1) lies 0.22 eV above the lowest that was found at that charge, and so is metastable. The level between the two charges' lowest states is at 0.36 eV from the valence band's edge.", "At the other charge's structure Co_Sn(+1) has a lower electronic state than the one whose values are given: by 0.08 eV in HISS (net spin 2 μB).", "At the other charge's structure Co_Sn(0) has a lower electronic state than the one whose values are given: by 0.41 eV in DD-r²SCAN (net spin 3 μB) and 0.10 eV in HISS (net spin 3 μB).", "In DD-r²SCAN and HISS the level stops moving along the line before it reaches the conduction band. An excited state, which an extended curve may follow, or other motions could still take it there, so this doesn't show that electrons are captured slowly.", "In DD-r²SCAN and HISS the curves leave out one or more points at or between the minima, from where the energy or slope breaks from their trend, so barriers beyond that are less sure.", "In r²SCAN the level lies outside the gap, so one of the two charges would give up its carrier to a band.", "In DD-r²SCAN and HISS the +1 relaxed to a far more distorted form than in HSE06, so their values are another state's."]}, "run_times": ["HSE06 relaxation and search for lower electronic states in our DFT code, 3 runs (120 atoms): 32 to 42 s each on one H100.", "HSE06 in our DFT code: both charges' relaxations, the points of both curves, and the searches for lower electronic states (120 atoms): 241 s on one H100.", "HSE06 relaxation of the perfect supercell, and band edges in the primitive cell, in our DFT code (120 atoms): 16 s on one H200.", "HSE06 electron–phonon couplings with the band edges in our DFT code (120 atoms): 76 s on one H100.", "DD-r²SCAN in our DFT code: both charges' relaxations, the points of both curves, and the searches for lower electronic states (120 atoms): 417 s on one H100.", "DD-r²SCAN relaxation of the perfect supercell, and band edges in the primitive cell, in our DFT code (120 atoms): 12 s on one H200.", "HISS in our DFT code: both charges' relaxations, the points of both curves, and the searches for lower electronic states (120 atoms): 444 s on one H100.", "HISS relaxation of the perfect supercell, and band edges in the primitive cell, in our DFT code (120 atoms): 22 s on one H200.", "r²SCAN in our DFT code: both charges' relaxations, the points of both curves, and the searches for lower electronic states (120 atoms): 1,150 s on 32 vCPUs (AMD EPYC 9755).", "r²SCAN relaxation of the perfect supercell, and band edges in the primitive cell, in our DFT code (120 atoms): 14 s on 32 vCPUs (Intel Xeon)."]}